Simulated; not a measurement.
{"formula": "CaZrFe4Si4", "space_group": "P4/mmm", "property": "magnetocrystalline anisotropy and orbital moments", "method": {"name": "r²SCAN with spin–orbit coupling, in the projected form, by second variation, summed by tetrahedra, without the spins' canting", "program": "dft", "known_error": "On 20 ferromagnetic metals in our tests, given their measured structures and orders, it had the measured easy direction for 16 and the anisotropy constant within a factor of two for 10, but another order can reverse its sign. r²SCAN has no unique form for spins that can tilt. On 60 random magnets with small cells, in the DFT code but with smearing, older PAW data and coarser k-meshes, the spin–orbit part in its multicollinear form, which we trust less, differed from the projected form's by a median of 21%, and had the other sign for 6."}, "notes": ["These values belong to the calculated collinear order, which may well not be the real one, and another order would have others.", "The anisotropy is for 0 K, and includes the dipolar energy. We haven't tested the orbital moments against measurements.", "An element's sites are numbered as they come in the structure.", "The remaining notes are on the crystal's structure and ground state.", "r²SCAN puts the magnetic metals Cr, Fe and Co too low in energy beside many of their compounds, so one that has been made can seem unstable, most of all where that element is among its competing phases.", "r²SCAN can give a metal moments that are too large, or that the real one lacks, and can choose the wrong order."], "caution": "Some of these results are doubtful; see the notes after them.", "values": {"anisotropy_constant_MJ_per_m3": -0.29, "anisotropy_energy_meV_per_magnetic_atom": -0.067, "easy_plane_at_right_angles_to": "c", "direction_is_clear_of_the_k_point_error": true, "field_that_turns_it_out_of_the_plane_T": 0.95, "spin_magnetisation_T": 0.76, "orbital_moments_μB": {"spins along c": {"Zr": 0.008, "Fe": 0.064, "Si2": -0.002}, "spins along a": {"Zr": 0.011, "Fe": 0.059, "Si2": -0.002}}}, "structure": {"cell": {"a": 3.777, "c": 10.511}, "sites": [["Ca", "1a", 0, 0, 0], ["Zr", "1d", 0.5, 0.5, 0.5], ["Fe", "4i", 0, 0.5, 0.2553], ["Si", "2g", 0, 0, 0.3902], ["Si", "2h", 0.5, 0.5, 0.1169]], "relaxed_in": "r²SCAN", "starting_structure": "a calculated one, made by putting other elements into a structure from the Materials Project or the Crystallography Open Database and relaxing it with the learned potential PET-OMat"}, "ground_state": {"method": "r²SCAN", "program": "dft", "energy_above_hull_meV_per_atom": 32, "magnetic_order": "ferromagnetic"}, "notes_on_the_results": {"notes": ["Spin–orbit coupling is added to the collinear state by second variation. In r²SCAN the spin moments within atomic spheres are Zr 0.08, Fe 2.52, Si1 −0.06, Si2 −0.07 μB.", "The spins lie in the plane at right angles to c. Along c they cost 0.067 meV per magnetic atom more, so K = −0.287 MJ/m³, to within about 0.013 from the k-points and how they are summed.", "In meV per magnetic atom, the energy along a less that along c is made of −0.005 from spin–orbit coupling in second variation with smearing, −0.004 from removing the smearing and −0.058 from the dipolar fields between the atoms (without a sample's shape). Half the change in each element's spin–orbit energy is Ca −0.005, Zr −0.014, Fe +0.012, Si +0.001. That splits what two elements cause together equally between them, and would add up to the first part if second order were exact. The shares leave out what removing the smearing adds, so they are at best a rough guide to which element causes the anisotropy.", "Orbital moments are means over a site's atoms, projected on orthogonalised (Löwdin) atomic orbitals, in second variation, and positive where parallel to the atom's spin.", "As a magnet it has no easy axis, and so no magnetic hardness.", "The elements' parts nearly cancel, so second variation may be far off a self-consistent result.", "The dipolar part is summed over the spin density of the run without spin–orbit coupling. It leaves out each atom's field on itself, taking an atom to be all the points that lie nearest to it. With touching spheres as the atoms, it would be −0.057 meV per magnetic atom, in place of −0.058.", "In its projected form, r²SCAN sees the spin density only along the direction that is being tested, so a tilt of the spins away from that direction has no exchange field. Symmetry lets the spins cant when they lie along some of these directions. The projected form leaves out the energy of that canting, which can exceed the whole anisotropy, and reverse its sign.", "The finest k-mesh has 2,304 points. The directions' energies are summed on it by tetrahedra, which have no smearing but converge more slowly with the k-mesh. The density, the spin and orbital moments and the elements' shares have a Gaussian smearing of 0.1 eV. The PAW data and the cutoff, of 561 eV, are the defaults of the DFT code."]}, "run_times": {"this_property": ["r²SCAN single point (10 atoms, 288 k-points, spin-polarised): 48 s on 4 vCPUs (Intel Xeon).", "NumPy and SciPy, dipolar sum over the spin density: 12 s on 4 vCPUs (Intel Xeon).", "r²SCAN single point with force-theorem magnetic anisotropy, continued from the converged state (10 atoms, 288 k-points, 2,304-point k-mesh for the non-self-consistent bands, spin-polarised): 5.9 min on 4 vCPUs (Intel Xeon).", "Together these used 28 vCPU-minutes."]}}